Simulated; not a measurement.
{"formula": "BiO(IO3)", "space_group": "Pca2_1", "property": "relaxed structure and ground state", "method": {"name": "SCAN", "program": "VASP 6.6.1", "in_general": "The crystal is relaxed with density functional theory in VASP, a plane-wave PAW code, using SCAN, a meta-GGA functional, with spin. DFT starts from a learned potential's guess (PET-MAD or PET-OMat) where that lies near the starting structure, and from the starting structure too where the guess goes far. A few collinear magnetic orders are tried wherever a moment survives, and the relaxation keeps the starting symmetry unless such an order lowers it. All this is at 0 K, for perfectly ordered crystals, without zero-point energy, spin–orbit coupling, a Hubbard U or long-range dispersion forces. VASP gives the energies, forces and stresses, and our own optimiser moves the atoms and the cell, with the stress corrected for the finite cutoff.", "caveats": ["Spin–orbit coupling, which is left out, may narrow this gap. In our tests on 266 insulators with bismuth, pooled over methods from PBE and r²SCAN to hybrids and G₀W₀, it took 0.45 eV off the gap in the median, and up to 1.7."]}, "values": {"volume_Å3_per_atom": 14.88, "density_g_per_cm3": 7.44, "formation_energy_eV_per_atom": -0.774, "band_gap_eV": 2.69, "least_direct_gap_eV": 2.93, "magnetic_order": "none"}, "structure": {"cell": {"a": 5.635, "b": 11.069, "c": 5.724}, "sites": [["Bi", "4a", 0.0169, 0.11, 0], ["I", "4a", 0.0026, 0.3676, 0.472], ["O", "4a", 0.1194, 0.2193, 0.3813], ["O", "4a", 0.1522, 0.7014, 0.2203], ["O", "4a", 0.2394, 0.0006, 0.7346], ["O", "4a", 0.2419, 0.4316, 0.1264]], "relaxed_in": "SCAN", "starting_structure": "a measured one from the Crystallography Open Database", "before_relaxation": {"space_group": "Pca2_1", "cell": {"a": 5.658, "b": 11.039, "c": 5.748}, "sites": [["Bi", "4a", 0.0209, 0.1104, 0], ["I", "4a", 0.0023, 0.3671, 0.4755], ["O", "4a", 0.1206, 0.2196, 0.3801], ["O", "4a", 0.152, 0.7021, 0.2179], ["O", "4a", 0.2336, 0.0032, 0.7279], ["O", "4a", 0.2474, 0.4328, 0.1276]]}}, "measured": ["Measured at an unlisted temperature: a = 5.658 Å, b = 11.039 Å and c = 5.748 Å (Nguyen et al., Journal of the American Chemical Society, 2011; COD 4106584). The relaxed volume is 0.6% smaller. In the measured cell, the relaxed fractional coordinates put every atom within 0.06 Å of its measured place."], "notes_on_the_results": {"notes": ["Relaxed BiO(IO₃): space group Pca2_1, 24 atoms in the primitive cell, 14.88 Å³ per atom, 7.44 g/cm³", "Neighbours: Bi has 7 O at 2.27 to 2.80 Å [1 more O at 3.19 Å]. I has 5 O (3 at 1.83 to 1.84 and 2 at 2.50 to 2.56 Å) [IO₃ trigonal pyramid]. O1 has 1 I at 1.84 Å and 2 Bi at 2.48 and 2.56 Å. O2 has 1 I at 1.83 Å and 1 Bi at 2.80 Å (I–O–Bi 126°). O3 has 4 Bi at 2.27 to 2.50 Å. O4 has 2 I at 1.83 and 2.50 Å (134° apart). The shortest Bi–Bi distance is 3.72 Å.", "The strongest bonds, judged by their lengths, form layers, and the shortest contact between those is I–O at 2.76 Å.", "Formation energy: −0.774 eV per atom, from rhombohedral Bi (space group R-3m), solid I₂ (space group Cmce) and O₂ molecules.", "Magnetism: no moments survive from a start with parallel spins.", "Band gap (SCAN): 2.69 eV, indirect, from a point near k = (0.42, 0.5, 0) to the zone-boundary point k = (0, 0.5, 0). The least direct gap is 2.93 eV, at a point near k = (0.06, 0.5, 0). Spin–orbit coupling, which is left out, may narrow this gap. In our tests on 266 insulators with bismuth, pooled over methods from PBE and r²SCAN to hybrids and G₀W₀, it took 0.45 eV off the gap in the median, and up to 1.7. Here k is in the reciprocal axes of the conventional cell."]}, "run_times": {"this_calculation": ["VASP, SCAN single point (24 atoms, 18 k-points, spin-polarised, light settings): 13 min on 4 vCPUs (AMD EPYC).", "The learned potential PET-OMat, finite-difference Hessian to precondition DFT's relaxation, 2 runs (24 atoms): 11 to 13 s each on 4 vCPUs.", "VASP, SCAN relaxation, 2 runs (24 atoms): 17 min (64 k-points, 6 steps) and 23 min (18 k-points, 13 steps) on 16 vCPUs (AMD EPYC).", "VASP, SCAN single point with band energies (24 atoms, 24 k-points, bands at 131 k-points): 14 min on 16 vCPUs (AMD EPYC).", "Together these used 15 vCPU-hours."]}}